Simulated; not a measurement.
{"formula": "Nb3Br8", "space_group": "R-3m", "property": "the optical frequencies, with the atoms that move in each", "method": {"name": "lattice dynamics at Γ, starting from the crystal as relaxed in RPBE", "program": "our DFT code", "run_in": "RPBE", "as_run": ["Our DFT code calculated the vibrations at Γ by perturbation theory in RPBE, for the relaxed crystal, in its magnetic order."], "in_general": "The harmonic frequencies at the zone centre of the primitive cell are calculated in the ground state's own method and magnetic order, for a metal or an insulator. They leave out the longitudinal shift, anharmonicity and the rest of the zone, so they can't show that a crystal is stable. Against 15 or more crystals' measurements, r²SCAN's and HSE06's highest frequency was typically 2 or 3% off, more if soft. Our DFT code gives the force constants, or VASP the forces on displaced atoms, from which our own scripts take them. The scripts impose the crystal's symmetry and the acoustic sum rule, and find the modes."}, "notes": ["Our DFT code calculated the vibrations at Γ by perturbation theory in RPBE, for the relaxed crystal, in its magnetic order."], "caution": "Some of these results are doubtful; see the notes after them.", "structure": {"cell": {"a": 7.265, "c": 49.174}, "sites": [["Nb", "18h", 0.1338, 0.8662, 0.4143], ["Br", "6c", 0, 0, 0.2235], ["Br", "6c", 0, 0, 0.3738], ["Br", "18h", 0.166, 0.834, 0.9483], ["Br", "18h", 0.1627, 0.8373, 0.5496]], "relaxed_in": "RPBE", "starting_structure": "a measured one from the Crystallography Open Database"}, "values": {"lowest_optical_vibration_at_Γ_in_cm⁻¹": 2, "highest_vibration_at_Γ_without_the_longitudinal_shift_in_cm⁻¹": 287}, "notes_on_the_results": {"notes": ["Optical vibrations at Γ in cm⁻¹, each with the element that has the largest share of its kinetic energy: 2 (×2, 70% Br), 9 (70% Br), 60 (×2, 99% Br), 60 (×2, 99% Br), 75 (×2, 89% Br), 75 (×2, 89% Br), 83 (73% Br), 83 (73% Br), 106 (×2, 90% Br), 106 (×2, 90% Br), 108 (97% Br), 108 (97% Br), 113 (99% Br), 113 (99% Br), 117 (×2, 86% Br), 117 (×2, 86% Br), 118 (98% Br), 118 (98% Br), 126 (93% Br), 126 (93% Br), 132 (×2, 93% Br), 132 (×2, 93% Br), 141 (×2, 86% Br), 141 (×2, 86% Br), 155 (97% Br), 155 (97% Br), 158 (×2, 86% Br), 158 (×2, 86% Br), 181 (85% Br), 182 (86% Br), 184 (×2, 54% Nb), 184 (×2, 54% Nb), 197 (71% Nb), 197 (71% Nb), 226 (×2, 77% Nb), 226 (×2, 77% Nb), 251 (82% Nb), 252 (82% Nb), 259 (×2, 70% Nb), 260 (×2, 69% Nb), 285 (60% Nb), 287 (60% Nb). In a polar crystal these are the transverse frequencies.", "The lowest frequency is too near zero to tell whether the crystal would distort, since for such a vibration a real one under 20 cm⁻¹ can't be told from an imaginary one.", "Each element's frequency in cm⁻¹, if one of its atoms moved in every primitive cell, all in step, with the other atoms held, as a root mean square over sites and directions: Nb 202 and Br 134. The root mean square of all the frequencies at Γ, with the three acoustic ones as zero, is 156 cm⁻¹."], "on_the_method": {"caveats": ["The lowest frequency is too near zero to tell whether the crystal would distort, since for such a vibration a real one under 20 cm⁻¹ can't be told from an imaginary one.", "Its layers, chains or molecules are all but unbound in this functional, so its volume probably depends on where the relaxation stopped."]}}, "run_times": {"this_calculation": ["Our DFT code, RPBE DFPT Γ-point phonons with their ground state (22 atoms, 50 k-points, spin-polarised): 2.4 h on 16 vCPUs (Intel Xeon).", "Our DFT code, RPBE DFPT Γ-point phonons with their ground state (22 atoms, 256 k-points, spin-polarised): 4.4 h on 32 vCPUs (AMD EPYC).", "Together these used 180 vCPU-hours."]}}